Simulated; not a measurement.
{"formula": "EuTiO3Cl", "space_group": "C2/m", "property": "lattice thermal conductivity", "of": {"temperature_K": 600}, "method": {"name": "the phonons' Boltzmann equation with three-phonon, four-phonon and isotope scattering but none by spins, and wave-like tunnelling between branches, on forces from r²SCAN", "program": "The DFT code, phono3py 4.13 and FourPhonon 1.3, with our own scripts for the force constants", "known_error": "In our test of r²SCAN near 300 K on 7 crystals with such strongly damped phonons, it was typically a factor of 1.4 from the measured value, and mostly too low. None of those was a metal or a magnet, or held hydrogen."}, "notes": ["The crystal is taken as perfectly ordered, and any mixing of its elements on one kind of site, as in a solid solution, would usually lower the conductivity, and greatly if their masses differ widely.", "The conductivity is a mean over directions, for the perfect lattice as it is at 0 K, whether or not that survives to this temperature.", "The force constants were fitted to the forces in 118 randomly displaced supercells, with Born charges found by perturbation theory with PBEsol+U, on the crystal as relaxed in that, with a U of 8.8 eV on Eu.", "The forces are those of the ferromagnetic state that was calculated, at 0 K. Heat that the spins carry is left out, and so is their scattering of phonons. That scattering would lower the lattice's part, above all where the spins are disordered. In our test at 300 K, MnF₂, MnO and MnTe, and NiO and Fe₂O₃ with a U, came out at 0.7 to 1.4 times their measured conductivities, but Cr₂O₃ at 3.4 times.", "The strongest bonds set the cubic forces' share, which says little of a loosely held atom.", "The carriers' medians are weighted by the heat that each mode carries, and that of the free path needn't be the product of the other two. These medians follow whichever modes still carry the heat, so more scattering can raise them.", "The carriers' speed along a direction is only its part that way, and the figures that name no direction are of the mean.", "Branches are counted from the lowest at each wavevector.", "The phonons' mesh has 750 wavevectors, and a listed mode's share of the heat is that of all its equivalent wavevectors together. The modes nearest Γ also stand for the longer waves that the mesh misses, so their shares, and those of the lowest frequencies, depend on the mesh.", "Tunnelling between branches is in the conductivity, and is left out of the shares of the heat and of the medians.", "The heat capacity and the diffusivity too are the vibrations' alone.", "Wavevectors q are in the reciprocal axes of the conventional cell.", "The remaining notes are on the crystal's structure and ground state.", "r²SCAN puts Eu's filled 4f levels too high, which narrows the gap of a compound of divalent Eu or closes it, and its volume can be 5% too small. It also binds trivalent Eu too weakly, by about 0.6 eV for each Eu atom beyond its usual error, in our test against measurement.", "Beside the open 4f shell of trivalent Ce, Eu or Yb, the gap in r²SCAN usually opens at the 4f levels, and was 4 to 8 times too narrow in our tests on five oxides.", "r²SCAN can choose the wrong magnetic order, or give one to a crystal that really has none."], "caution": "Some of these results are doubtful; see the notes after them.", "structure": {"cell": {"a": 9.778, "b": 3.904, "c": 10.104, "beta": 106.62}, "sites": [["Eu", "4i", 0.2209, 0, 0.2043], ["Ti", "4i", 0.3803, 0, 0.5658], ["O", "4i", 0.168, 0, 0.4389], ["O", "4i", 0.3521, 0, 0.7411], ["O", "4i", 0.4233, 0, 0.3794], ["Cl", "4i", 0.112, 0, 0.9017]], "relaxed_in": "r²SCAN", "starting_structure": "a calculated one from the Materials Project"}, "values": {"conductivity_W_per_m_K": 2.0, "conductivity_by_axis_W_per_m_K": {"a": 2.1, "b": 2.9, "c": 1.2}, "principal_conductivities_W_per_m_K": [1.0, 2.1, 2.9], "isotopically_pure_conductivity_W_per_m_K": 2.0, "conductivity_in_100_nm_grains_W_per_m_K": 1.8, "conductivity_by_axis_within_one_100_nm_grain_W_per_m_K": {"a": 1.8, "b": 2.7, "c": 1.0}, "frequency_below_which_heat_is_carried_in_100_nm_grains_cm-1": {"50%": 70, "90%": 335}, "percent_of_heat_by_the_lowest_three_branches_in_100_nm_grains": 60, "lattice_thermal_diffusivity_mm2_per_s": 0.8, "isochoric_heat_capacity_MJ_per_m3_K": 2.53, "heat_carriers": {"median_free_path_nm": 8.9, "median_speed_km_per_s": 2.6, "median_lifetime_ps": 3.2, "percent_of_heat_capacity_that_carries_half_the_heat": 1.1}, "heat_carriers_along_the_best_direction": {"median_speed_km_per_s": 2.1, "median_lifetime_ps": 2.3, "percent_of_heat_capacity_that_carries_half_the_heat": 1.4}, "heat_carriers_along_the_worst_direction": {"median_speed_km_per_s": 1.5, "median_lifetime_ps": 4.6, "percent_of_heat_capacity_that_carries_half_the_heat": 0.26}, "frequency_below_which_heat_is_carried_cm-1": {"50%": 59, "90%": 293}, "percent_of_heat_by_frequency_cm-1": {"0 to 50": 42, "50 to 100": 29, "100 to 150": 9, "150 to 200": 6, "200 to 250": 3, "250 to 300": 1, "300 to 350": 2, "350 to 400": 2, "400 to 450": 1, "over 450": 5}, "percent_of_heat_by_branch": {"1": 21, "2": 26, "3": 18, "4": 3, "5": 5, "6": 2, "7 to 36": 23}, "modes_that_carry_the_most_heat": [{"branch": 1, "at": "q = (1/5, 0, 0)", "equivalent_wavevectors": 2, "frequency_cm-1": 19, "speed_km_per_s": 2.6, "lifetime_ps": 45, "percent_of_heat": 2.5}, {"branch": 3, "at": "q = (1/5, 0, −1/5)", "equivalent_wavevectors": 2, "frequency_cm-1": 49, "speed_km_per_s": 5.7, "lifetime_ps": 9.3, "percent_of_heat": 2.4}, {"branch": 3, "at": "q = (1/5, 0, 0)", "equivalent_wavevectors": 2, "frequency_cm-1": 37, "speed_km_per_s": 5.4, "lifetime_ps": 10, "percent_of_heat": 2.3}, {"branch": 2, "at": "q = (0, 1/15, 0)", "equivalent_wavevectors": 2, "frequency_cm-1": 16, "speed_km_per_s": 2.8, "lifetime_ps": 45, "percent_of_heat": 2.2}, {"branch": 1, "at": "q = (0, 1/15, 0)", "equivalent_wavevectors": 2, "frequency_cm-1": 14, "speed_km_per_s": 2.7, "lifetime_ps": 39, "percent_of_heat": 1.8}, {"branch": 2, "at": "q = (0, 0, 1/5)", "equivalent_wavevectors": 2, "frequency_cm-1": 16, "speed_km_per_s": 2.2, "lifetime_ps": 44, "percent_of_heat": 1.7}, {"branch": 3, "at": "q = (1/5, 1/15, 0)", "equivalent_wavevectors": 4, "frequency_cm-1": 49, "speed_km_per_s": 5.1, "lifetime_ps": 4.9, "percent_of_heat": 1.6}, {"branch": 3, "at": "q = (1/5, 1/15, −1/5)", "equivalent_wavevectors": 4, "frequency_cm-1": 56, "speed_km_per_s": 5.0, "lifetime_ps": 4.6, "percent_of_heat": 1.5}], "heat_capacity_weighted_anharmonic_linewidth_percent_of_frequency": 6.9, "cubic_forces_at_classical_thermal_displacements_percent_of_harmonic": 21, "four_phonon_percent_of_heat_carrying_phonons_scattering": 13, "tunnelling_percent_of_conductivity": 26}, "ground_state": {"method": "r²SCAN", "program": "dft", "energy_above_hull_meV_per_atom": 0, "magnetic_order": "ferromagnetic", "kind_of_order_is_decided_in_this_method": false}, "notes_on_the_results": {"notes": ["The direction of the lowest principal value lies 5° from the normal to a and b.", "The conductivity would be 13% higher without four-phonon scattering, and 2% lower in the relaxation-time approximation.", "Our own correction for the longest sound waves, which phono3py's mesh samples poorly, gives 9% of the conductivity.", "The grains' walls are taken to scatter every phonon. The conductivity in grains includes 0.53 W/(m K) of tunnelling, which was calculated again with the walls' scattering added to the modes' widths. The values by axis within one grain include tunnelling.", "Tunnelling isn't calculated again for the mean values without four-phonon scattering and with one isotope of each element, but is held at 0.53 W/(m K).", "By the fitted force constants, the lowest optical mode at Γ is 81 cm⁻¹, moving the atoms mostly along b, with 78% of its kinetic energy on Eu and 12% on Cl; and the lowest mode of the waves that double the cell, at q = (0, 0, 1/2), is 30 cm⁻¹, moving the atoms mostly along b, with 56% of its kinetic energy on Eu, 20% on Ti and 18% on O. Under 40 cm⁻¹ the fit can be off by tens of cm⁻¹, and can hide a weak instability. A mode can be low because its atoms are heavy, so these shares needn't show which atom is held most loosely.", "At 600 K its phonons are strongly damped. Heat then also shifts their frequencies, which is left out, and can change the value by a third or more.", "A separate calculation of its harmonic spectrum, by frozen waves, found no imaginary mode at its own wavevectors.", "The remaining notes are on the crystal's structure and ground state.", "Its Eu has a moment of about 6 μB, which marks it as trivalent, or nearly so. The real trivalent ion has no moment in its ground state, since its orbital moment, which is left out here, cancels its spin. r²SCAN also puts its one empty majority-spin 4f level at or just above the Fermi level, which closes any real gap or makes it far too narrow.", "The magnetic order is undecided, since the lowest states are too close to rank with confidence.", "The gap depends on the order: in r²SCAN and on the same k-points, another state, with opposed spins and no net moment, has a gap that is 0.06 eV wider."]}, "run_times": {"this_property": ["Drawing of randomly displaced supercells: 2 s on 4 vCPUs (Intel Xeon).", "r²SCAN single point, 122 runs (spin-polarised): from 48 s (36 atoms, 45 k-points) to 4.0 min (36 atoms, 112 k-points) on 16 vCPUs, summing to 2.8 h.", "PBEsol+U single point, 5 runs (12 atoms, spin-polarised): from 9 s (30 k-points, light settings) to 29 s (200 k-points) on 4 vCPUs (AMD EPYC), summing to 75 s.", "PBEsol+U search for the lowest filling of the orbitals, 2 runs (12 atoms, 16 k-points, spin-polarised, light settings): 18 to 66 s each on 4 vCPUs (AMD EPYC).", "PBEsol+U relaxation (12 atoms, 48 k-points, spin-polarised, 6 steps): 20 s on 4 vCPUs (AMD EPYC).", "PBEsol+U single point with band energies, 2 runs (12 atoms, 200 k-points, spin-polarised): 10 s (bands at 33 k-points) and 22 s (bands at 147 k-points) on 16 vCPUs (AMD EPYC).", "PBEsol+U single point with band energies (12 atoms, 200 k-points, bands at 10 k-points, spin-polarised): 20 s on 4 vCPUs (AMD EPYC).", "PBEsol+U DFPT permittivity and Born charges with their ground state (12 atoms, 98 k-points, 128-point k-mesh for the field's response in a reduced basis, 320-point k-mesh for the sum of the electric susceptibility, spin-polarised): 3.5 min on 16 vCPUs (AMD EPYC).", "phono3py and FourPhonon, phonon Boltzmann transport with three-phonon scattering and randomly sampled four-phonon processes, after a fit of force constants to given forces (12 atoms, 750 three-phonon q-points): 8.6 min on 16 vCPUs (AMD EPYC).", "Together these used 49 vCPU-hours."]}}